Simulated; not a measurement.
{"formula": "Lu2WO6", "space_group": "P2/c", "property": "point defect", "of": {"defect": "interstitial W"}, "method": {"name": "r²SCAN supercell at one k-point, searched from several starting structures in PBEsol, corrected for its size, and set against HSE06's band edges", "program": "VASP 6.6.1, with our DFT code for the band edges and the permittivity, and pydefect 0.10.1 for the correction"}, "notes": ["Charges from +6 to 0 were calculated, in a supercell of 72 atoms whose images lie 9.2 Å apart. There, at one mean-value k-point, away from Γ, VASP relaxed 16 defect structures with PBEsol, and then, with r²SCAN, the best at each charge that the defect held. A relaxation stops, often at its first step in the second functional, once it is predicted to gain under 4 meV more in the first or 8 meV in the second, and that gain is counted. One that runs out of steps may have up to 50 meV left. The size correction (after Kumagai and Oba) uses a static permittivity of 16 to 29 by axis.", "The band edges are HSE06's, by our DFT code, 4.7 eV apart. Aligned by the mean electrostatic potential, HSE06's valence-band top lies 0.84 eV below r²SCAN's, and its conduction-band bottom 0.44 eV above r²SCAN's, whose gap is 3.43 eV with the supercell's settings. These values leave out spin–orbit coupling, which narrows the ground state's gap by 0.16 eV. Unless it is said below, a deep level stays put while those edges move, so its depth changes by that edge's shift.", "Each charge's spin was chosen at a k-point that splits degenerate levels, and in PBEsol unless another came close there, so a higher one may be the true one. Only its likeliest places were calculated, so a lower one may have been missed. Only the nearest neighbours are listed, so longer bonds may be left out.", "The remaining notes are on the crystal's structure and ground state.", "In a wide-gap oxide of Ti, V, Nb, Ta, Mo or W, the gap in r²SCAN is typically 0 to 15% below the measured edge of absorption, by our tests.", "With spin–orbit coupling a gap in r²SCAN is usually too narrow, so it needn't be nearer the real one than the gap without."], "caution": "Some of these results are doubtful; see the notes after them.", "values": {"stable_charges": null, "transition_levels": null, "formation_energy_with_fermi_level_at_valence_band_top_eV": null, "formation_energy_with_fermi_level_in_mid_gap_eV": null}, "structure": {"cell": {"a": 7.536, "b": 5.258, "c": 11.195, "beta": 104.74}, "sites": [["Lu", "2e", 0, 0.1833, 0.25], ["Lu", "2f", 0.5, 0.2395, 0.25], ["Lu", "4g", 0.2963, 0.3167, 0.9213], ["W", "4g", 0.2213, 0.2438, 0.6132], ["O", "4g", 0.012, 0.142, 0.8863], ["O", "4g", 0.1326, 0.3466, 0.4499], ["O", "4g", 0.2105, 0.4827, 0.2291], ["O", "4g", 0.2894, 0.036, 0.7744], ["O", "4g", 0.3476, 0.0332, 0.0696], ["O", "4g", 0.4396, 0.4588, 0.604]], "relaxed_in": "r²SCAN", "starting_structure": "a measured one from the Crystallography Open Database"}, "ground_state": {"method": "r²SCAN", "program": "our DFT code", "energy_above_hull_meV_per_atom": 0, "magnetic_order": "none"}, "notes_on_the_results": {"notes": ["The defect's levels aren't settled, since r²SCAN puts Lu's 4f levels so high that they make much of the valence-band top, and would take a hole that belongs elsewhere.", "What follows is what came out all the same, and none of it is settled. As the Fermi level rises through the gap, the defect's charge goes from +6 to +5, then +4, then +3, then +2, then +1, then 0. (+6/+5) lies 1.90 eV above the valence-band top and 2.81 eV below the conduction-band bottom. (+5/+4) lies 2.12 eV above the valence-band top and 2.59 eV below the conduction-band bottom. (+4/+3) lies 2.70 eV above the valence-band top and 2.01 eV below the conduction-band bottom. (+3/+2) lies 3.47 eV above the valence-band top and 1.25 eV below the conduction-band bottom. (+2/+1) lies 3.70 eV above the valence-band top and 1.01 eV below the conduction-band bottom. (+1/0) lies 4.25 eV above the valence-band top and 0.46 eV below the conduction-band bottom. But one of the defect's orbitals is on the border between those that move with their band edge and those that don't, which leaves its donor level and its acceptor level unsettled.", "At a charge of +4, it has 6 O at 1.89 to 2.18 Å. At a charge of +3, with one unpaired electron and 72% of the atoms' spin on one W, it has 6 O at 1.96 to 2.15 Å. At a charge of +5, with one unpaired electron and 69% of the atoms' spin on one W, it has 6 O at 1.87 to 2.13 Å. At a charge of +2, it has 6 O at 1.98 to 2.17 Å. At a charge of +6, it has 6 O at 1.84 to 2.04 Å.", "Formation energy, not settled: 1.67 eV with the Fermi level in mid-gap (−11.76 eV at the valence-band top and 6.37 eV at the conduction-band bottom), under the conditions of growth that favour the defect most, with a chemical potential, counted from the element at 0 K, of 0.00 eV for W, in equilibrium with elemental W. Under the conditions that favour it least, it costs 6.85 eV more. Where the energy is below zero, the defect would form until it had moved the Fermi level.", "At a charge of +5 the defect can capture an electron from the conduction-band bottom, which frees 2.59 eV. Its luminescence isn't settled, since its levels aren't, so these numbers are only for information. The atoms then move, by 5.8 amu^½ Å in mass-weighted distance, and give 1.21 eV to phonons, so the emission peaks at 1.39 eV. Of that relaxation, 0.31 eV is the correction for the cell's size, mostly for the ions' polarisation beyond it. The motion and its forces are only those within the cell. By the forces that set off that motion, the phonons' mean energy is 43 meV, and so the Huang–Rhys factor is 28. That makes the band 0.54 eV wide at half its height in the cold, and 0.65 eV at 300 K. The two states' parabolas cross 0.40 eV up, which is the classical barrier to capture without light. Any error in HSE06's gap passes into these energies.", "Where W has a partly filled d or f shell, its levels are less sure, since r²SCAN misplaces such a shell. No run was made at a negative charge, since the search stops where PBEsol shows no level of the defect's own for more electrons, so such a state isn't ruled out. At a charge of +6 the correction for the cell's size is 4.7 eV. It takes the charge as a point, and hasn't been tested here at so high a charge, so what rests on that state is less sure than usual.", "The remaining notes are on the crystal's structure and ground state.", "Learned potentials relaxed some other structures of this formula and put them higher, and DFT didn't calculate them, so one may still be lower.", "The ground state's band edges weren't searched for again with spin–orbit coupling, so its gap with that may be too wide."], "on_the_method": {"known_error": "This sort of defect wasn't checked systematically, but donors' levels deeper than 0.1 eV were 0.4 eV from measured ones on average, and anion vacancies' 0.6 eV; formation energies were 0.5 eV off for Schottky and Frenkel pairs, nearly all in halides, and a like calculation of neutral oxygen vacancies was 0.8 eV off."}}, "run_times": {"this_property": ["Our DFT code, r²SCAN single point (36 atoms, 24 k-points): 49 s on 4 vCPUs (Intel Xeon Platinum 8488C).", "Our DFT code, HSE06 single point with band energies (36 atoms, 12 k-points, bands at 3 k-points): 3.9 min on 16 vCPUs (AMD EPYC).", "Our DFT code, r²SCAN single point with band energies (36 atoms, 50 k-points, bands at 4 k-points): 32 s on 4 vCPUs (Intel Xeon 6975P-C).", "Our DFT code, r²SCAN DFPT Γ-point phonons, permittivity and Born charges with their ground state (36 atoms, 24 k-points, further k-points of its own for the field's response): 1.8 min on 16 vCPUs (AMD EPYC).", "pydefect, finite-size charge corrections, 22 runs: 2 to 4 s each on 4 vCPUs (AMD EPYC), summing to 55 s.", "Its runs, timed or not, include those on the perfect crystal, and any on an element, but not those behind its hull of competing phases."]}}